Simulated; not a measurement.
{"formula": "Sc2Co12Si7", "space_group": "P-6", "property": "altermagnetism and spin splitting", "method": {"name": "r²SCAN", "program": "dft", "known_error": "Its classing of a given order agreed with a second analysis for all 137 antiferromagnets in our tests, so it is as sure as the calculated order and structure."}, "notes": ["The remaining notes are on the crystal's structure and ground state.", "r²SCAN puts the magnetic metals Cr, Fe and Co too low in energy beside many of their compounds, so one that has been made can seem unstable, most of all where that element is among its competing phases.", "r²SCAN can give a metal moments that are too large, or that the real one lacks, and can choose the wrong order."], "caution": "The crystal's structure or ground state is in some doubt; see the notes after the results.", "structure": {"cell": {"a": 8.952, "c": 3.593}, "sites": [["Sc", "1a", 0, 0, 0], ["Sc", "1d", "1/3", "2/3", 0.5], ["Co", "3j", 0.1021, 0.3885, 0], ["Co", "3j", 0.3867, 0.2069, 0], ["Co", "3k", 0.0491, 0.7654, 0.5], ["Co", "3k", 0.5497, 0.1182, 0.5], ["Si", "1e", "2/3", "1/3", 0], ["Si", "3j", 0.0704, 0.6199, 0], ["Si", "3k", 0.2607, 0.0414, 0.5]], "relaxed_in": "r²SCAN", "starting_structure": "a guess, made by putting other elements into a known structure and scaling its cell"}, "values": {"is_altermagnet": false, "largest_spin_moment_within_a_sphere_μB": 1.17}, "ground_state": {"method": "r²SCAN", "program": "dft", "energy_above_hull_meV_per_atom": 14, "magnetic_order": "antiferromagnetic", "kind_of_order_is_decided_in_this_method": false}, "notes_on_the_results": {"notes": ["In the calculated order, spins are parallel out to 3.59 Å, and opposed in all of the Co1–Co1 pairs at 4.00 Å and in all of the Co1–Co4 pairs at 4.32 Å. That leaves out the Co atoms with smaller moments. An element's sites are numbered as they come in the structure. The real crystal's pattern can be another.", "It isn't an altermagnet, since a translation takes one spin's atoms to the other's, which makes the two spins' bands the same at every k-point. None of the orders that were searched is one.", "The remaining notes are on the crystal's structure and ground state.", "The magnetic order is undecided, since the lowest states are too close to rank with confidence."]}}